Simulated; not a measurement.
{"subject": "Segregation of Sb to the coincidence interface of Mo(110) with Ru(0001)", "series": ["Guests at the coincidence interface of Mo(110) with Ru(0001), in which the guest changes", "Sb at the interfaces of Mo (bcc), in which the other material or the faces that meet changes"], "method": "Plane-wave PAW r²SCAN, at a cutoff of 450 eV, with no spin–orbit coupling, zero-point energy or entropy. The periodic cell has 154 sites and one guest for every 1.05 nm² of the interface, 9.5 Å from its images. Its size is fixed, and its second interface, whose atoms are held, is 13.3 Å away across the Mo. The learned potential PET-MAD proposed forms at the interface from 33 starts. r²SCAN relaxed 7 of those forms, mostly the likeliest to be lowest. The perfect crystal, in a cell of 128 sites, was searched likewise. The starts had the guest both on sites and in holes, and an atom that it replaces goes to the perfect crystal. A guest beside a vacancy wasn't tried, and a large one may lie lower there. Nor was it tried on the sites of the Ru or inside that, where it may lie lower. Relaxations ran to 0.015 eV/Å, looser than the program's default, on 4 k-points with a Gaussian smearing of 0.25 eV. Each energy is a single point on 24 k-points, at a smearing of 0.15 eV, with a search for lower electronic states, extrapolated to no smearing. In those the program solves a few k-points and interpolates to the rest, which isn't its default, and the search's trials take a coarser mesh. The other cells' meshes are about as dense. The other methods are such single points on r²SCAN's lowest structures, scaled to their own volume of Mo: PBEsol (360 eV, lengths × 0.9932) and RPBE (360 eV, lengths × 1.008). Neighbours are an element's atoms up to 1.25 times as far as its nearest. A segregation energy is a form's energy less that of the guest's lowest form in the perfect crystal, so a negative one means that the interface binds it. Whether the guest would dissolve or precipitate isn't tested.", "known_errors": "In our tests on 6 cases at interfaces, twice the area moved the lowest segregation energy by 0.04 eV on average (8% of the mean size, and at most 0.11 eV), and the change in the work of separation by 0.07 eV on average (8% of the mean size, and at most 0.18 eV). Harder searches on other potentials found a form over 0.05 eV lower, in the bulk or at the interface, in none of 20 random cases, and on the faces in 4 of 20. None of those tests had a compound wire or SiO2. ", "lab_check": "Too few measurements could be compared to pass or fail our segregation energies at interfaces. Against the only one, a loosely measured enthalpy at Al's interface with Al₂O₃, r²SCAN bound the guest too weakly, by 57% of the measured size.", "clean_interface": {"method": "r²SCAN", "surface_cells_of_wire_and_partner": [15, 16], "angle_between_their_shortest_lattice_vectors_deg": 24.7, "wire_strain_percent": 0, "partner_principal_strains_percent": [3.0, 0.9], "wire_thickness_A": 13.3, "partner_thickness_A": 8.6, "wire_atoms_in_a_full_layer": 15, "wire_atoms_added_at_the_interface": 0, "wires_outer_layers": [{"atoms": 15, "spacing_from_the_partners_first_layer_A": 2.27}], "pairs_across_the_interface": {"Mo-Ru": {"shortest_A": 2.43, "within_3.6_A": {"pairs_per_nm2": 51.3, "mean_A": 2.94}}}, "work_of_separation_J_m2": 4.95, "work_of_parting_one_layer_within_the_wire_J_m2": 5.99, "found_by": "learned potentials' searches over translations and the number of the wire's atoms, with the lowest forms relaxed in r²SCAN. The orientation and termination were chosen, and the interface was kept sharp."}, "in_the_perfect_crystal": [{"form": "in place of Mo", "r²SCAN": {"site_without_the_guest": {"neighbours": "14 Mo at a mean 2.91 Å", "Voronoi_volume_A3": 15.6}, "guest_to_neighbours_A": {"Mo": [2.79, 2.79, 2.79, 2.79, 2.8, 2.8, 2.8, 2.8, 3.15, 3.15, 3.15, 3.15, 3.15, 3.15]}, "guest_Voronoi_volume_A3": 16.5, "largest_move_of_the_host_A": 0.07, "guest_Bader_charge_e": -0.5}}], "at_the_interface": [{"form": "in place of Mo, 1.1 Å from the plane", "such_places_per_nm2": 1.9, "r²SCAN": {"site_without_the_guest": {"neighbours": "1 Ru at a mean 2.43 Å and 10 Mo at a mean 2.90 Å", "Voronoi_volume_A3": 15.9}, "guest_to_neighbours_A": {"Ru": [2.54], "Mo": [2.72, 2.75, 2.78, 2.82, 2.84, 2.86, 3.07, 3.07, 3.11, 3.21]}, "guest_Voronoi_volume_A3": 16.9, "largest_move_of_the_host_A": 0.13, "guest_Bader_charge_e": -0.3, "segregation_energy_eV": -0.57}}, {"form": "in place of Mo, 1.1 Å from the plane (the roomiest site)", "such_places_per_nm2": 0.95, "r²SCAN": {"site_without_the_guest": {"neighbours": "1 Ru at a mean 2.43 Å and 10 Mo at a mean 2.90 Å", "Voronoi_volume_A3": 15.9}, "guest_to_neighbours_A": {"Ru": [2.53], "Mo": [2.72, 2.76, 2.79, 2.79, 2.86, 2.86, 3.04, 3.09, 3.1, 3.25]}, "guest_Voronoi_volume_A3": 16.8, "largest_move_of_the_host_A": 0.14, "guest_Bader_charge_e": -0.3, "segregation_energy_eV": -0.51}}, {"form": "in place of Mo, 1.2 Å from the plane", "such_places_per_nm2": 0.95, "r²SCAN": {"site_without_the_guest": {"neighbours": "3 Ru at a mean 2.78 Å and 10 Mo at a mean 2.89 Å", "Voronoi_volume_A3": 15.6}, "guest_to_neighbours_A": {"Ru": [2.57, 2.93, 2.93], "Mo": [2.75, 2.81, 2.81, 2.83, 2.87, 2.87, 2.97, 3.14, 3.14, 3.28]}, "guest_Voronoi_volume_A3": 16.5, "largest_move_of_the_host_A": 0.1, "guest_Bader_charge_e": -0.24, "segregation_energy_eV": -0.45}}, {"form": "in place of Mo, 1.1 Å from the plane", "such_places_per_nm2": 1.9, "r²SCAN": {"site_without_the_guest": {"neighbours": "3 Ru at a mean 2.82 Å and 10 Mo at a mean 2.91 Å", "Voronoi_volume_A3": 15.8}, "guest_to_neighbours_A": {"Ru": [2.62, 2.73, 3.24], "Mo": [2.78, 2.78, 2.81, 2.82, 2.89, 2.89, 3.09, 3.15, 3.18, 3.21]}, "guest_Voronoi_volume_A3": 16.7, "largest_move_of_the_host_A": 0.09, "guest_Bader_charge_e": -0.23, "segregation_energy_eV": -0.43}}, {"form": "in place of Mo, 1.1 Å from the plane", "such_places_per_nm2": 1.9, "r²SCAN": {"site_without_the_guest": {"neighbours": "3 Ru at a mean 2.82 Å and 10 Mo at a mean 2.90 Å", "Voronoi_volume_A3": 15.6}, "guest_to_neighbours_A": {"Ru": [2.56, 2.94, 3.07], "Mo": [2.75, 2.77, 2.78, 2.79, 2.82, 2.85, 3.09, 3.18, 3.25, 3.25]}, "guest_Voronoi_volume_A3": 16.6, "largest_move_of_the_host_A": 0.1, "guest_Bader_charge_e": -0.26, "segregation_energy_eV": -0.43}}, {"form": "in place of Mo, 1.1 Å from the plane", "such_places_per_nm2": 1.9, "r²SCAN": {"site_without_the_guest": {"neighbours": "2 Ru at a mean 2.72 Å and 10 Mo at a mean 2.90 Å", "Voronoi_volume_A3": 15.7}, "guest_to_neighbours_A": {"Ru": [2.55, 3.03], "Mo": [2.74, 2.75, 2.79, 2.82, 2.84, 2.86, 3.09, 3.09, 3.19, 3.27]}, "guest_Voronoi_volume_A3": 16.7, "largest_move_of_the_host_A": 0.1, "guest_Bader_charge_e": -0.27, "segregation_energy_eV": -0.42}}, {"form": "in place of Mo, 1.1 Å from the plane (the tightest site)", "such_places_per_nm2": 1.9, "r²SCAN": {"site_without_the_guest": {"neighbours": "3 Ru at a mean 2.77 Å and 10 Mo at a mean 2.89 Å", "Voronoi_volume_A3": 15.3}, "guest_to_neighbours_A": {"Ru": [2.63, 2.81, 2.91], "Mo": [2.76, 2.77, 2.78, 2.78, 2.82, 2.83, 3.14, 3.23, 3.23, 3.23]}, "guest_Voronoi_volume_A3": 16.4, "largest_move_of_the_host_A": 0.11, "guest_Bader_charge_e": -0.27, "segregation_energy_eV": -0.4}}], "lowest_form": {"segregation_energy_eV": {"r²SCAN": -0.57, "PBEsol": -0.56, "RPBE": -0.56}, "agreement": "The methods agree on the sign. In r²SCAN, PBEsol and RPBE the interface binds the guest. They span 0.01 eV, or 2% of the largest."}, "cohesion": {"method": "The cell is parted between its two materials by 13 Å of vacuum, with a dipole correction, and relaxed. The change in the work of separation is the guest's energy on the faces less that in its lowest form at the interface (Rice and Wang's measure), so a positive one strengthens it and a negative one embrittles it. This is ideal brittle parting, with no plasticity, and it matters only as far as the guest gathers there. r²SCAN relaxed 3 of the potential's forms on the faces. The two materials stay joined at the cell's second interface.", "lab_check": "This sort missed its lab check, of the sign of a guest's effect on adhesion. With the guest in the lowest form that counted on either face, r²SCAN (in some cases r²SCAN+rVV10) had the right sign in 12 of 13 cases where it lowers a measured adhesion, and in 6 of 11 where it raises one (3 of 11 before we found values on oxides' faces unsound, and stopped counting them). With the guest kept on the wire's face those were 9 of 13 and 9 of 11. Most of the measurements are loose, and a bare face can be far more reactive than a real one.", "with_the_guest_on_the_face_of_the_wire": {"form": "in place of Mo, 0.5 Å beyond the outermost plane of the face of Mo", "r²SCAN": {"site_without_the_guest": {"neighbours": "10 Mo at a mean 2.87 Å"}, "guest_off_that_site_A": 0.48, "guest_to_neighbours_A": {"Mo": [2.86, 2.86, 2.86, 2.86, 3.06, 3.06, 3.2, 3.2, 3.41, 3.42]}, "largest_move_of_the_host_A": 0.09, "guest_Bader_charge_e": -0.54, "change_in_work_function_eV": -0.02, "segregation_energy_eV": -2.8}, "change_in_work_of_separation_eV_per_guest": {"r²SCAN": -2.23, "PBEsol": -2.13, "RPBE": -2.1}, "at_this_coverage": {"r²SCAN": {"J_m2": -0.34, "percent_of_the_clean_work": -6.9}}, "agreement": "The methods agree on the sign. In r²SCAN, PBEsol and RPBE it lowers the work of separation of the interface. They span 0.13 eV, or 6% of the largest."}, "with_the_guest_on_the_face_of_the_other_material": {"form": "added, 2.0 Å beyond the outermost plane of the face of Ru", "r²SCAN": {"guest_to_neighbours_A": {"Ru": [2.63, 2.63, 2.64]}, "largest_move_of_the_host_A": 0.12, "guest_Bader_charge_e": 0.15, "change_in_work_function_eV": -0.04, "segregation_energy_eV": -2.67}, "change_in_work_of_separation_eV_per_guest": {"r²SCAN": -2.09, "PBEsol": -1.96, "RPBE": -2.02}, "at_this_coverage": {"r²SCAN": {"J_m2": -0.32, "percent_of_the_clean_work": -6.4}}, "agreement": "The methods agree on the sign. In r²SCAN, PBEsol and RPBE it lowers the work of this parting, which isn't the easiest. They span 0.13 eV, or 6% of the largest."}}, "structure": {"about": "The lowest form at the interface, relaxed in r²SCAN, in Å, from the guest outwards. The interface is normal to z.", "cell": [[-5.457, -7.718, 0.0], [11.824, -2.573, 0.0], [-0.055, -0.078, 21.991]], "atoms": "Sb 0.00 0.00 0.00; Ru 0.45 0.12 2.49; Mo -0.88 -1.30 -2.22; Mo 0.97 1.34 -2.20; Mo -2.78 0.02 0.07; Mo 1.04 -2.62 0.08; Mo -0.89 2.69 0.11; Mo 2.86 -0.01 0.10; Mo -1.77 1.31 -2.14; Mo -1.74 -2.53 0.09; Mo 1.87 -1.26 -2.14; Mo 1.88 2.60 0.06; Ru -2.12 -0.99 2.39; Ru -1.90 1.67 2.31; Ru 0.09 -2.66 2.39; Ru 0.64 2.87 2.37; Ru 2.60 -1.49 2.36; Ru 2.89 1.33 2.33; Mo -3.61 -1.27 -2.15; Mo -3.57 2.55 0.09; Mo 0.04 0.02 -4.40; Mo 0.05 -3.84 -2.16; Mo 0.04 3.89 -2.16; Mo 3.70 1.31 -2.15; Mo 3.68 -2.55 0.11; Ru -1.19 0.28 4.49; Ru 1.06 -1.36 4.48; Ru 1.35 1.47 4.47; Ru -4.32 0.63 2.34; Ru -2.41 -3.76 2.25; Mo -2.70 0.03 -4.38; Mo -2.68 -3.84 -2.16; Mo 0.96 -2.55 -4.38; Mo -4.52 1.31 -2.14; Mo -0.88 2.60 -4.38; Mo 2.77 0.02 -4.38; Mo -2.68 3.89 -2.15; Mo -4.47 -2.64 0.07; Mo 2.79 -3.84 -2.16; Mo 4.54 2.61 0.08; Mo 4.61 -1.26 -2.14; Ru -1.67 4.37 2.41; Ru -1.45 -2.47 4.52; Ru 2.48 -4.17 2.27; Mo -1.79 -2.56 -4.39; Mo 1.86 2.60 -4.39; Mo -5.44 -0.01 0.10; Ru -0.96 2.98 4.51; Mo 5.57 0.11 0.08; Ru 5.06 -0.49 2.38; Ru -4.67 -2.00 2.41; Ru 3.54 -0.19 4.47; Ru -3.66 -0.80 4.48; Ru -4.22 3.40 2.37; Ru -3.45 1.94 4.47; Ru 0.88 -4.05 4.45; Mo -3.59 2.59 -4.37; Mo 3.67 -2.54 -4.36; Ru 3.37 -2.90 4.49; Ru 5.49 2.31 2.37; Ru 3.85 2.56 4.47; Ru 0.44 0.16 6.56; Mo -0.88 -1.26 -6.60; Mo -4.51 -2.55 -4.37; Mo -6.32 -1.26 -2.14; Mo 0.93 1.30 -6.61; Mo 4.58 2.59 -4.38; Mo 6.41 1.31 -2.17; Ru -3.93 -3.54 4.47; Ru -2.07 -1.02 6.57; Mo -5.42 0.02 -4.38; Mo -1.80 1.31 -6.60; Mo 1.85 -1.26 -6.60; Mo 5.50 0.02 -4.37; Ru -1.88 1.70 6.55; Ru 0.16 -2.65 6.57; Ru 0.62 2.88 6.56; Ru -3.25 4.65 4.46; Ru 2.64 -1.49 6.56; Ru 2.96 1.26 6.53; Ru -6.86 -0.58 2.37; Ru -5.95 0.73 4.48; Ru 6.05 0.87 4.46; Mo -7.22 -2.48 0.11; Mo 0.03 -3.83 -6.60; Mo -3.61 -1.27 -6.61; Mo 0.02 3.88 -6.60; Mo 3.67 1.31 -6.60; Mo 7.30 2.55 0.05; Ru -4.37 0.66 6.53; Ru -2.35 -3.76 6.55; Ru -6.21 -2.00 4.49; Ru -1.66 4.43 6.58; Mo -4.52 1.31 -6.60; Mo 2.76 -3.83 -6.60; Mo -2.70 3.88 -6.60; Mo 4.58 -1.26 -6.60; Ru 2.48 -4.18 6.52; Mo 2.75 3.88 -6.61; Ru -4.58 -2.09 6.57; Ru 5.14 -0.41 6.53; Ru -4.16 3.36 6.56; Ru -1.11 0.24 8.67; Ru 0.97 -1.30 8.65; Mo 0.01 0.02 -8.82; Mo -7.24 -2.55 -4.37; Ru 5.43 2.36 6.56; Ru 1.45 1.49 8.62; Mo 7.32 2.59 -4.38; Ru -1.43 -2.49 8.75; Mo 0.93 -2.55 -8.82; Mo -6.34 -1.26 -6.60; Mo -0.90 2.59 -8.82; Mo -2.72 0.02 -8.83; Mo 2.75 0.03 -8.83; Mo 6.40 1.31 -6.60; Ru -0.97 2.97 8.75; Mo -1.81 -2.55 -8.82; Mo 1.83 2.59 -8.83; Ru 3.59 -0.22 8.66; Ru -3.64 -0.70 8.62; Ru -6.87 -0.56 6.56; Ru -3.45 1.98 8.71; Ru 0.92 -4.06 8.65; Ru 3.43 -2.86 8.78; Mo 3.66 -2.54 -8.81; Ru 3.92 2.56 8.71; Mo -3.62 2.59 -8.83; Ru -3.96 -3.53 8.67; Mo -4.54 -2.55 -8.82; Mo 4.57 2.60 -8.84; Ru -3.24 4.67 8.65; Mo -5.43 0.03 -8.83; Mo 5.48 0.03 -8.83; Ru -5.97 0.75 8.66; Ru 6.04 0.84 8.61; Ru -6.11 -2.08 8.65; Mo 0.78 1.18 10.93; Mo -0.94 -1.32 10.97; Mo -1.88 1.25 10.93; Mo 1.86 -1.34 10.95; Mo 3.57 1.23 10.92; Mo -0.03 3.83 10.97; Mo -0.07 -3.90 10.95; Mo -3.71 -1.43 10.93; Mo -7.26 -2.54 -8.82; Mo 7.30 2.60 -8.80; Mo 2.71 3.80 10.93; Mo -4.59 1.21 10.92; Mo -2.76 3.79 10.95; Mo 4.52 -1.31 10.95; Mo 2.66 -3.94 10.95; Mo 6.39 1.33 10.95; Mo -6.44 -1.25 10.95"}, "run_times": ["relaxations with the learned potential PET-MAD, which propose the guest's sites, 3 runs (128 to 154 atoms): 89 to 181 s each on 16 vCPUs (AMD EPYC, Intel Xeon).", "r²SCAN relaxation, 13 runs (128 to 154 atoms): 177 to 1,074 s each on 8 vCPUs (AMD EPYC, Intel Xeon).", "r²SCAN single point, with a search for lower electronic states, in the DFT code, 10 runs (128 to 154 atoms): 340 to 2,114 s each on 16 vCPUs (AMD EPYC, Intel Xeon).", "PBEsol stresses of the perfect crystal, for its lattice, in the DFT code (1 atoms): 5 s on 16 vCPUs (AMD EPYC).", "PBEsol single point, with a search for lower electronic states, in the DFT code, 2 runs (128 to 154 atoms): 446 to 605 s each on 16 vCPUs (Intel Xeon).", "PBEsol single point, with a search for lower electronic states, in the DFT code (128 atoms): 25 s on one H200.", "RPBE stresses of the perfect crystal, for its lattice, in the DFT code (1 atoms): 4 s on 16 vCPUs (AMD EPYC).", "RPBE single point, with a search for lower electronic states, in the DFT code, 2 runs (128 to 154 atoms): 202 to 1,498 s each on 16 vCPUs (AMD EPYC, Intel Xeon).", "RPBE single point, with a search for lower electronic states, in the DFT code (128 atoms): 15 s on one H200.", "PBEsol single point, with a search for lower electronic states, in the DFT code, 4 runs (154 to 155 atoms): 29 to 41 s each on one H100.", "RPBE single point, with a search for lower electronic states, in the DFT code, 4 runs (154 to 155 atoms): 35 to 42 s each on one H100.", "r²SCAN relaxation (154 atoms): 15 s on one H200.", "r²SCAN relaxation, 3 runs (154 to 155 atoms): 314 to 703 s each on 16 vCPUs (AMD EPYC, AMD EPYC 9755).", "r²SCAN relaxation (154 atoms): 20 s on one H100.", "r²SCAN single point, with a search for lower electronic states, in the DFT code (154 atoms): 91 s on one H200.", "r²SCAN single point, with a search for lower electronic states, in the DFT code, 3 runs (154 to 155 atoms): 96 to 107 s each on one H100."]}